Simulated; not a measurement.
{"formula": "LiTl2V3F12", "space_group": "R-3m", "property": "refractive index and optical absorption", "method": {"name": "r²SCAN+U by independent particles, moved to HSE06's gap, without excitons, local fields, phonons or spin–orbit coupling", "program": "dft", "known_error": "We have no test on magnets, and in our tests on 54 other crystals with direct gaps over 1.2 eV, it missed the refractive index measured below the gap by 3% on average."}, "notes": ["The onsets share the error of HSE06's gap. In our tests on 44 magnetic insulators of 3d metals, HSE06 missed the measured gap, mostly an edge of absorption, by 0.7 eV on average, and was usually too wide.", "Coordinates of k are in the reciprocal axes of the conventional cell.", "The remaining notes are on the crystal's structure and ground state.", "In our tests on five chlorides and bromides, the gap in r²SCAN with a U was up to 1.5 eV too narrow. We have tested no fluoride, whose gap may be several eV too narrow.", "r²SCAN+U can choose the wrong magnetic order, or give one to a crystal that really has none."], "caution": "Some of these results are doubtful; see the notes after them.", "values": {"refractive_index_at_long_wavelengths": 1.6, "electronic_permittivity": 2.55, "refractive_index_at_589_nm": 1.62, "refractive_index_at_589_nm_by_polarisation": {"across c": 1.6, "along c": 1.65}, "birefringence_at_long_wavelengths": 0.046, "birefringence_at_589_nm": 0.047, "abbe_number": 41, "onset_of_direct_absorption_at_1_per_μm_eV": 3.48, "onset_above_band_gap_eV": 0.38, "onset_of_direct_absorption_at_10_per_μm_eV": 6.79, "direct_absorption_at_589_nm_per_μm": 0, "efficiency_of_an_ideal_solar_cell_0.5_μm_thick_by_direct_absorption_percent": 1.0}, "structure": {"cell": {"a": 7.364, "c": 17.466}, "sites": [["Li", "3a", 0, 0, 0], ["Tl", "6c", 0, 0, 0.3475], ["V", "9d", 0.5, 0, 0.5], ["F", "18h", 0.1275, 0.8725, 0.1886], ["F", "18h", 0.1353, 0.8647, 0.9386]], "relaxed_in": "r²SCAN+U (U = 1 eV on V)", "starting_structure": "a calculated one from the Alexandria database"}, "ground_state": {"method": "r²SCAN+U", "program": "dft", "energy_above_hull_meV_per_atom": 23, "magnetic_order": "ferromagnetic", "kind_of_order_is_decided_in_this_method": false}, "notes_on_the_results": {"notes": ["Every transition is moved up by 1.82 eV, which makes the least direct gap 3.10 eV, as in HSE06. That is also its band gap.", "The transition across r²SCAN+U's least direct gap, at the zone-boundary point k = (0, 0, 1.5), is forbidden or nearly so: its Kane energy 2|p|²/m is under 0.01 eV. No transition at that point up to 3.0 eV higher has a mean Kane energy of 1 eV.", "Direct absorption that is under 1 per μm, but can still matter in a thick piece, begins at the least direct gap of 3.10 eV.", "Some polarisation reaches 1 per μm at 3.46 eV, but from 3.85 to 5.10 eV none does, and only at 5.17 eV do they all. By axis, it is first reached at 3.46 eV across c and 5.11 eV along c. In between, the strongest absorption falls back to 0.00 per μm, at 4.43 eV.", "Up to 10 eV, the mean ε₂, smoothed by 0.1 eV, has peaks of 0.16 at 3.7 eV, 0.34 at 5.8 eV, 0.79 at 7.4 eV and 3.3 at 8.7 eV.", "Sunlight (AM1.5G) offers 1.3 mA/cm² above the band gap of 3.10 eV, of which a film 500 nm thick on a mirror, with no reflection at its front, absorbs 0.4. With only the radiative loss of a perfect absorber with that gap, a film's efficiency would be 1.0%. That is as uncertain as the absorption near the edge.", "The shift exceeds the gap that it corrects, so the strength of the absorption near the edge is uncertain. Where that absorption is strong, the index is uncertain too, even at long wavelengths. In a magnet one shift for all transitions is crude, and those within an ion's own shell, which colour many such crystals, are missing. If p, d or f levels of Tl form a band edge, spin–orbit coupling mixes them, which can brighten a weak or forbidden transition, though not one that parity forbids, and can shrink the spread between polarisations.", "A weaker band lies below the main absorption, and the onset at 1 per μm may be either's.", "The remaining notes are on the crystal's structure and ground state.", "The magnetic order is undecided, since the lowest states are too close to rank with confidence.", "The gap depends on the order: in r²SCAN+U and on the same k-points, another state, with a net moment of 2.0 μB per formula unit, has a gap that is 0.27 eV wider."]}, "run_times": {"this_property": ["HSE06 single point with band energies (18 atoms, 3×3×3 k-mesh, bands at 3 k-points, spin-polarised): 43 s on 16 vCPUs (Intel Xeon).", "r²SCAN+U single point with independent-particle optics (18 atoms, 196 k-points, 98-point k-mesh for the optics, 152 bands, k·p interpolation between the k-points, spin-polarised): 51 s on 16 vCPUs (Intel Xeon).", "r²SCAN+U single point with independent-particle optics (18 atoms, 196 k-points, 1 k-point for the optics, 39 empty bands, spin-polarised): 57 s on 16 vCPUs (Intel Xeon).", "Together these used 40 vCPU-minutes."]}}